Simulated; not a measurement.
{"formula": "NaPt5Ge2", "space_group": "Immm", "property": "electric field gradients and quadrupole couplings", "method": {"name": "r²SCAN", "program": "dft", "known_error": "These runs use's own PAW data, which differ from the ground state's."}, "notes": ["The gradients are for atoms at rest. Vzz is the tensor's principal value of largest size. A coupling is the size of eQVzz/h, for the isotope's tabulated quadrupole moment Q (Stone, IAEA, INDC(NDS)-0833, 2021). A site's number counts its element's sites in the structure's order.", "Spin–orbit coupling is left out, which can move the gradients at and beside Pt. In our tests it moved some heavy elements' by next to nothing, and Bi's in Bi₂Se₃ by over half."], "caution": "Some of these results are doubtful; see the notes after them.", "structure": {"cell": {"a": 3.868, "b": 7.214, "c": 9.782}, "sites": [["Na", "2a", 0, 0, 0], ["Pt", "2d", 0.5, 0, 0.5], ["Pt", "8l", 0, 0.1971, 0.3538], ["Ge", "4j", 0.5, 0, 0.2473]], "relaxed_in": "r²SCAN", "starting_structure": "a calculated one from the Alexandria database"}, "values": {"sites": {"Na": {"Vzz_1e21_V_per_m2": 0.65, "asymmetry": 0.29, "isotope": "23Na", "quadrupole_coupling_size_MHz": 1.64, "highest_NQR_line_MHz": 0.83}, "Pt1": {"Vzz_1e21_V_per_m2": -6.22, "asymmetry": 0.77, "Vzz_axis": "along a"}, "Pt2": {"Vzz_1e21_V_per_m2": 9.63, "asymmetry": 0.94, "Vzz_axis": "at 62° to its shortest bond (to Ge)"}, "Ge": {"Vzz_1e21_V_per_m2": 10.3, "asymmetry": 0.73, "isotope": "73Ge", "quadrupole_coupling_size_MHz": 49.0, "highest_NQR_line_MHz": 7.8}}}, "ground_state": {"method": "r²SCAN", "program": "dft", "energy_above_hull_meV_per_atom": 11, "magnetic_order": "none"}, "notes_on_the_results": {"notes": ["By Löwdin's projections in the DFT code, Pt1's d orbitals hold 8.98 electrons, and dxy + dx²−y² − (dxz + dyz)/2 − dz² is +0.01, with z along the axis of Vzz; Pt2's d orbitals hold 9.05 electrons, and dxy + dx²−y² − (dxz + dyz)/2 − dz² is −0.06, with z along the axis of Vzz. These counts move charge from anions to cations, so they compare only between sites with like neighbours, and to about 0.03 electron. A positive imbalance makes Vzz more positive, but uneven p orbitals, which aren't counted, often outweigh it.", "The gradient at Pt1 and Pt2 is what is left of large parts that cancel.", "At Na and Ge, a coarser mesh of k-points may change the gradient by up to a quarter, or by 0.04 × 10²¹ V/m² where it is small.", "We haven't compared a gradient at Pt1 and Pt2 with measurement, so the known error doesn't cover it.", "Where the asymmetry is near 1, Vzz's sign and axis say little."]}, "run_times": {"this_property": ["r²SCAN single point with electric field gradients (8 atoms, 3,024 k-points): 1.7 min on 4 vCPUs (Intel Xeon).", "r²SCAN single point with electric field gradients on a coarser k-mesh as a check (8 atoms, 1,600 k-points): 35 s on 4 vCPUs (Intel Xeon).", "r²SCAN single point (8 atoms, 640 k-points): 34 s on 4 vCPUs (Intel Xeon).", "Together these used 11 vCPU-minutes."]}}